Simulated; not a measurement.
{"formula": "AlN", "space_group": "P6_3mc", "property": "surface energy and band edges", "of": {"face": "(1 1 -2 0)", "termination": "AlN, with AlN at 1.55 Å beneath it as cut"}, "method": {"name": "r²SCAN on a slab, with HSE06 for the band edges that are marked so", "program": "dft", "known_error": "In our tests on ten faces, ionisation energies were on average 0.4 eV off in HSE06 and 0.8 in r²SCAN, and up to 1.1 and 1.7 too low (MgO), and seven faces' affinities 0.3 and 0.4 eV off on average, and up to 0.9 and 1.2; the surface energy is untested."}, "notes": ["The band edges are the crystal's own, and leave out the face's states in the gap.", "The cut breaks 14.9 Al–N (1.89 Å) bonds per nm², for the two new faces together.", "The slab is bare and stoichiometric. A learned potential (PET-OMat) chose its cut and starting positions, from which r²SCAN relaxed it, with its middle held. A reconstruction may have been missed.", "The remaining notes are on the crystal's structure and ground state.", "A crystal with this formula and space group has been made, but this one began from another, predicted structure, and needn't have the same arrangement of atoms.", "The gap in r²SCAN is typically 20 to 30% too narrow, by our tests."], "values": {"surface_energy_J_per_m2": 2.51, "ionisation_energy_eV": 6.3, "electron_affinity_eV": 1.63, "ionisation_energy_hse06_eV": 6.8, "electron_affinity_hse06_eV": 1.5, "gap_at_face_eV": 3.51, "filled_surface_states_above_valence_top_eV": 0.4, "empty_surface_states_below_conduction_bottom_eV": 0.76, "tensile_surface_stress_averaged_over_directions_N_per_m": -0.8, "outer_atoms_move_out_from_slab_middle_A": {"Al": -0.19, "N": -0.02}}, "measured": ["Measured on AlN (wurtzite, P63mc): electron affinity 1.9 eV (298 K).", "Measured on AlN (phase not stated): electron affinity 1.9 eV (clean surface, approximate)."], "structure": {"cell": {"a": 3.097, "c": 10.034}, "sites": [["Al", "2a", 0, 0, 0], ["Al", "2b", "1/3", "2/3", 0.2489], ["N", "2a", 0, 0, 0.3105], ["N", "2b", "1/3", "2/3", 0.0605]], "relaxed_in": "r²SCAN", "starting_structure": "a calculated one from the Open Quantum Materials Database", "slab": {"atoms": 88, "thickness_A": 17.0, "surface_cell": {"a": 5.36, "b": 10.03, "gamma": 90.0}}}, "ground_state": {"method": "r²SCAN", "program": "dft", "energy_above_hull_meV_per_atom": 13, "magnetic_order": "none"}, "notes_on_the_results": {"notes": ["The remaining notes are on the crystal's structure and ground state.", "The crystal lies 13 meV per atom above another structure of this formula, a measured one (COD 9008860) in space group P6_3mc too but with its atoms arranged differently."]}, "run_times": {"this_property": ["The learned potential PET-OMat, first guess at the structure, which DFT may not use (8 atoms): 13 s on 4 vCPUs (AMD EPYC).", "The learned potential PET-OMat, screening and relaxations of candidate slabs, 4 runs (at most 128 atoms): from 26 s (1 face) to 7.1 min (14 faces) on 16 vCPUs (AMD EPYC), summing to 9.6 min.", "r²SCAN relaxation in a fixed cell, 4 runs (cell with vacuum): from 11 s (32 atoms, 12 k-points, 5 steps) to 27 s (88 atoms, 6 k-points, 4 steps) on 16 vCPUs (AMD EPYC), summing to 72 s.", "r²SCAN single point, 12 runs: from 5 s (8 atoms, 147 k-points) to 2.3 min (8 atoms, 2,808 k-points) on 4 vCPUs, summing to 6.7 min.", "r²SCAN single point, 4 runs (cell with vacuum): from 17 s (24 atoms, 324 k-points) to 1.8 min (48 atoms, 108 k-points) on 16 vCPUs (AMD EPYC), summing to 2.7 min.", "r²SCAN single point with band energies, 2 runs (cell with vacuum): 32 s (48 atoms, 14 k-points, bands at 23 k-points) and 48 s (88 atoms, 8 k-points, bands at 18 k-points) on 16 vCPUs (AMD EPYC).", "r²SCAN single point with band energies, 2 runs (8 atoms, bands at 1 k-point): 4 s (72 k-points) and 5 s (98 k-points) on 4 vCPUs.", "HSE06 single point (8 atoms, 72 k-points): 5 s on 16 vCPUs (AMD EPYC).", "HSE06 single point, 2 runs (cell with vacuum): 2.7 min (32 atoms, 8 k-points) and 5.6 min (56 atoms, 6 k-points) on 16 vCPUs (AMD EPYC).", "Together these used 6.7 vCPU-hours.", "These runs were for 4 cuts of its faces together."]}}